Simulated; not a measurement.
{"formula": "YTiGa", "space_group": "P4/nmm", "property": "optical response and colour of a metal", "method": {"name": "r²SCAN", "program": "dft", "known_error": "In our tests on 21 metals, its reflectance near 633 nm missed the measured one by 4 percentage points in the median, but by 19 to 28 in copper, TiN and AuAl₂, and in an earlier test by 38 in VN."}, "notes": ["The spectrum is that of independent particles, without local fields or spin–orbit coupling. The free electrons' damping isn't calculated, but taken as 0.1 eV. The transitions between bands are smeared by 0.1 eV, and their lifetimes, which would smooth peaks and dips, are left out.", "A reflectance is a flat surface's at normal incidence, and the colour is that of its mirror reflection in daylight. They and ε are means over polarisations. The film is free-standing and has that mean ε, and the sunlight is AM1.5G. The sphere is far smaller than the wavelength, and a value for a range is a mean over photon energy.", "These are the figures of the magnetic order that is given, and can change much with that order. The plasma energy and colour can be far off if the moments are false.", "The lowest plasmon is taken as the first energy at which ε₁ rises through zero with an ε₂ under 2, or under 5 if that zero is sharp. The strongest peak of energy loss can lie far higher. Over 8 eV ε₁ often grazes zero, so the plasmon can be many eV wide, and another zero could have counted. Its energy hasn't been tested against measurement.", "The remaining notes are on the crystal's structure and ground state.", "r²SCAN can give a metal moments that are too large, or that the real one lacks, and can choose the wrong order."], "caution": "The crystal's structure or ground state is in some doubt; see the notes after the results.", "structure": {"origin_choice": 2, "cell": {"a": 4.109, "c": 7.755}, "sites": [["Y", "2c", 0.25, 0.25, 0.3519], ["Ti", "2a", 0.75, 0.25, 0], ["Ga", "2c", 0.25, 0.25, 0.7616]], "relaxed_in": "r²SCAN", "starting_structure": "a calculated one from the Alexandria database"}, "values": {"unscreened_plasma_energy_of_free_electrons_eV": 2.87, "least_unscreened_plasma_energy_over_polarisations_eV": 1.87, "polarisation_of_plasmon_and_onset": "across c", "lowest_plasmon_eV": 14.15, "interband_onset_eV": null, "reflectance_percent": {"450 nm": 47, "550 nm": 52, "633 nm": 53, "650 nm": 53}, "permittivity_at_633_nm": {"ε1": -0.62, "ε2": 19}, "interband_ε2": {"0.5 eV": 32, "0.75 eV": 23, "1 eV": 24, "1.25 eV": 20, "1.5 eV": 21, "2 eV": 19, "3 eV": 12, "5 eV": 6.5}, "plasmonic_quality_−ε1/ε2_at_633_nm": 0.03, "colour_CIELAB": {"L*": 77, "a*": 2, "b*": 5, "C*": 5}, "sunlight_absorbed_by_an_opaque_piece_percent": 48, "daylight_through_a_10_nm_film_percent": 30, "width_of_hyperbolic_range_eV": 0.0, "absorption_of_a_small_sphere_in_water_um2_per_um3": {"400 to 700 nm": 18, "700 to 1350 nm": 5.4}, "mean_interband_ε2_from_800_to_2500_nm": 23}, "ground_state": {"method": "r²SCAN", "program": "dft", "energy_above_hull_meV_per_atom": 17, "magnetic_order": "ferromagnetic", "kind_of_order_is_decided_in_this_method": false}, "notes_on_the_results": {"notes": ["The free electrons' plasma energy is 2.87 eV (3.3 across c and 1.9 along c). The plasmon is given for light polarised across c, where the crystal conducts best. That polarisation's ε₁ first rises through zero at 0.80 eV, but with an ε₂ of 19 that is too damped to count as a plasmon. The lowest zero that is sharp, or has little loss, is the plasmon at 14.15 eV.", "Up to 8 eV, the mean ε₂ of the transitions between bands has a local peak of 7.8 at 6.4 eV. For light polarised across c, the ε₂ of the transitions between bands is already over 1 at 0.3 eV, the lowest energy that is looked at, so no onset is given. A clear window, in which it stays under 1 just above the plasmon, is looked for only where the plasmon lies under 5 eV.", "At 633 nm, by axis, ε is 2.8 + 17i across c and −7.5 + 24i along c. Depending on the polarisation, it reflects 48% across c and 63% along c, a contrast of 15 points.", "Between 0.5 and 5 eV, a small sphere of it in water absorbs with its most prominent peak at 4.40 eV, where its cross-section for each volume is 62 μm² per μm³ and ε is −0.51 + 5.2i for the polarisation that absorbs most. The sphere's plasmon needs ε₁ near −3.5 and a small ε₂.", "From 1.76 eV to 2.73 eV, ε₁ is negative for one polarisation and positive for another, and that is the widest of several such stretches. But to count as hyperbolic it has to be larger in size than ε₂ in both, and no such range is 0.05 eV wide. Within that stretch it comes nearest at 2.48 eV, where ε is 3.7 + 14i across c and −2.3 + 8.9i along c.", "The remaining notes are on the crystal's structure and ground state.", "The magnetic order is undecided, since the lowest states are too close to rank with confidence."]}, "run_times": {"this_property": ["r²SCAN single point with independent-particle optics (6 atoms, 1,024 k-points, 98 bands, k·p interpolation between the k-points, spin-polarised): 3.2 min on 4 vCPUs (AMD EPYC)."]}}